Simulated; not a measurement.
{"formula": "Ca2CuF6", "space_group": "Cmce", "property": "infrared spectrum", "method": {"name": "r²SCAN, from the harmonic vibrations at Γ and the Born charges, with those charges from Berry phases, and with the electronic permittivity in HSE06", "program": "dft", "known_error": "In our tests of r²SCAN on 200 measured infrared and Raman lines of 41 crystals, half of the frequencies were within 1.6% and nine in ten within 7%, soft ones worst, but no intensity was compared with a measurement; none of those tests was on a magnet."}, "notes": ["In our tests HSE06's electronic permittivity was 5% below the measured one in MnO, and 7 to 25% below PBEsol+U's in four oxides.", "By symmetry, the optical modes are 5Ag + 7B1g + 6B2g + 6B3g, seen in Raman spectra alone; 8B1u + 7B2u + 6B3u, seen in infrared spectra alone; and 6Au, seen in neither.", "Only a few kinds of bond are examined in naming a mode's motion, so it may also stretch others.", "The lines are at their harmonic, transverse frequencies. Stability away from Γ wasn't calculated. Intensities are areas, averaged over directions and for a mole of the formula as it's written. A relative one has the largest as 100, and is null where symmetry forbids the line. Brackets give the direction of the field that is absorbed. Only the main shares of the kinetic energy are given.", "The remaining notes are on the crystal's structure and ground state.", "r²SCAN can choose the wrong magnetic order, or give one to a crystal that really has none."], "caution": "The crystal's structure or ground state is in some doubt; see the notes after the results.", "values": {"infrared_active_lines": 21, "strongest_line_cm-1": 344, "its_intensity_km_per_mol": 498, "total_intensity_km_per_mol": 2255, "highest_polar_longitudinal_frequency_cm-1": 568, "lines": [{"frequency_cm-1": 58, "symmetry": "B1g", "relative_intensity": null, "raman_active": true, "kinetic_energy": "F 92%", "motion": "turns CuF₄ groups"}, {"frequency_cm-1": 74, "symmetry": "B2g", "relative_intensity": null, "raman_active": true, "kinetic_energy": "F 93%", "motion": "turns CuF₄ groups"}, {"frequency_cm-1": 108, "symmetry": "B1u (∥ c)", "relative_intensity": 4, "raman_active": false, "kinetic_energy": "Cu 73%, F 24%", "motion": "shifts CuF₄ groups"}, {"frequency_cm-1": 110, "symmetry": "B2u (∥ b)", "relative_intensity": 5, "raman_active": false, "kinetic_energy": "Cu 77%, F 22%", "motion": "shifts CuF₄ groups"}, {"frequency_cm-1": 124, "symmetry": "Au", "relative_intensity": null, "raman_active": false, "kinetic_energy": "F 55%, Cu 44%", "motion": "shifts CuF₄ groups"}, {"frequency_cm-1": 125, "symmetry": "B1u (∥ c)", "relative_intensity": 0, "raman_active": false, "kinetic_energy": "F 52%, Cu 29%, Ca 19%"}, {"frequency_cm-1": 128, "symmetry": "B2u (∥ b)", "relative_intensity": 2, "raman_active": false, "kinetic_energy": "F 53%, Cu 26%, Ca 21%"}, {"frequency_cm-1": 167, "symmetry": "B1g", "relative_intensity": null, "raman_active": true, "kinetic_energy": "Ca 60%, F 40%"}, {"frequency_cm-1": 169, "symmetry": "B3u (∥ a)", "relative_intensity": 3, "raman_active": false, "kinetic_energy": "F 99%"}, {"frequency_cm-1": 171, "symmetry": "B2g", "relative_intensity": null, "raman_active": true, "kinetic_energy": "Ca 63%, F 37%"}, {"frequency_cm-1": 176, "symmetry": "Ag", "relative_intensity": null, "raman_active": true, "kinetic_energy": "F 99%"}, {"frequency_cm-1": 184, "symmetry": "Au", "relative_intensity": null, "raman_active": false, "kinetic_energy": "Ca 89%"}, {"frequency_cm-1": 186, "symmetry": "B3g", "relative_intensity": null, "raman_active": true, "kinetic_energy": "Ca 88%"}, {"frequency_cm-1": 191, "symmetry": "Ag", "relative_intensity": null, "raman_active": true, "kinetic_energy": "F 100%", "motion": "turns CuF₄ groups"}, {"frequency_cm-1": 196, "symmetry": "B3u (∥ a)", "relative_intensity": 16, "raman_active": false, "kinetic_energy": "F 90%", "motion": "bends CuF₄ groups"}, {"frequency_cm-1": 199, "symmetry": "B3u (∥ a)", "relative_intensity": 5, "raman_active": false, "kinetic_energy": "F 96%", "motion": "bends CuF₄ groups"}, {"frequency_cm-1": 208, "symmetry": "B1u (∥ c)", "relative_intensity": 17, "raman_active": false, "kinetic_energy": "Ca 58%, F 34%"}, {"frequency_cm-1": 219, "symmetry": "B1g", "relative_intensity": null, "raman_active": true, "kinetic_energy": "Ca 72%, F 28%"}, {"frequency_cm-1": 220, "symmetry": "B1u (∥ c)", "relative_intensity": 20, "raman_active": false, "kinetic_energy": "F 69%, Ca 28%"}, {"frequency_cm-1": 224, "symmetry": "Ag", "relative_intensity": null, "raman_active": true, "kinetic_energy": "F 85%", "motion": "bends CuF₄ groups"}, {"frequency_cm-1": 226, "symmetry": "B2u (∥ b)", "relative_intensity": 3, "raman_active": false, "kinetic_energy": "F 49%, Ca 28%, Cu 24%"}, {"frequency_cm-1": 229, "symmetry": "B3u (∥ a)", "relative_intensity": 19, "raman_active": false, "kinetic_energy": "Ca 44%, Cu 32%, F 24%"}, {"frequency_cm-1": 236, "symmetry": "B3g", "relative_intensity": null, "raman_active": true, "kinetic_energy": "F 96%"}, {"frequency_cm-1": 250, "symmetry": "B1u (∥ c)", "relative_intensity": 4, "raman_active": false, "kinetic_energy": "F 57%, Ca 24%, Cu 19%"}, {"frequency_cm-1": 254, "symmetry": "B1g", "relative_intensity": null, "raman_active": true, "kinetic_energy": "F 63%, Ca 37%"}, {"frequency_cm-1": 258, "symmetry": "B2u (∥ b)", "relative_intensity": 66, "raman_active": false, "kinetic_energy": "F 67%, Ca 23%"}, {"frequency_cm-1": 261, "symmetry": "Au", "relative_intensity": null, "raman_active": false, "kinetic_energy": "F 69%, Cu 30%", "motion": "bends CuF₄ groups"}, {"frequency_cm-1": 262, "symmetry": "B2g", "relative_intensity": null, "raman_active": true, "kinetic_energy": "F 73%, Ca 27%", "motion": "turns CuF₄ groups"}, {"frequency_cm-1": 270, "symmetry": "B1g", "relative_intensity": null, "raman_active": true, "kinetic_energy": "F 84%, Ca 16%"}, {"frequency_cm-1": 274, "symmetry": "B3g", "relative_intensity": null, "raman_active": true, "kinetic_energy": "F 100%", "motion": "bends CuF₄ groups"}, {"frequency_cm-1": 289, "symmetry": "B2g", "relative_intensity": null, "raman_active": true, "kinetic_energy": "Ca 94%"}, {"frequency_cm-1": 296, "symmetry": "B2u (∥ b)", "relative_intensity": 20, "raman_active": false, "kinetic_energy": "F 60%, Ca 36%"}, {"frequency_cm-1": 304, "symmetry": "B1u (∥ c)", "relative_intensity": 63, "raman_active": false, "kinetic_energy": "F 78%, Ca 17%", "motion": "bends CuF₄ groups"}, {"frequency_cm-1": 308, "symmetry": "Au", "relative_intensity": null, "raman_active": false, "kinetic_energy": "F 92%", "motion": "bends CuF₄ groups"}, {"frequency_cm-1": 310, "symmetry": "B3g", "relative_intensity": null, "raman_active": true, "kinetic_energy": "F 94%", "motion": "turns CuF₄ groups"}, {"frequency_cm-1": 312, "symmetry": "Ag", "relative_intensity": null, "raman_active": true, "kinetic_energy": "Ca 76%, F 24%"}, {"frequency_cm-1": 314, "symmetry": "B2u (∥ b)", "relative_intensity": 28, "raman_active": false, "kinetic_energy": "Ca 59%, F 35%"}, {"frequency_cm-1": 316, "symmetry": "B1u (∥ c)", "relative_intensity": 16, "raman_active": false, "kinetic_energy": "F 71%, Ca 20%"}, {"frequency_cm-1": 344, "symmetry": "B3u (∥ a)", "relative_intensity": 100, "raman_active": false, "kinetic_energy": "F 77%, Ca 18%"}, {"frequency_cm-1": 346, "symmetry": "B2g", "relative_intensity": null, "raman_active": true, "kinetic_energy": "F 93%"}, {"frequency_cm-1": 351, "symmetry": "B1g", "relative_intensity": null, "raman_active": true, "kinetic_energy": "F 94%"}, {"frequency_cm-1": 378, "symmetry": "B2g", "relative_intensity": null, "raman_active": true, "kinetic_energy": "F 99%", "motion": "stretches Cu–F antisymmetrically"}, {"frequency_cm-1": 383, "symmetry": "Au", "relative_intensity": null, "raman_active": false, "kinetic_energy": "F 99%"}, {"frequency_cm-1": 389, "symmetry": "B1g", "relative_intensity": null, "raman_active": true, "kinetic_energy": "F 99%", "motion": "stretches Cu–F antisymmetrically"}, {"frequency_cm-1": 390, "symmetry": "B3g", "relative_intensity": null, "raman_active": true, "kinetic_energy": "F 99%"}, {"frequency_cm-1": 486, "symmetry": "Au", "relative_intensity": null, "raman_active": false, "kinetic_energy": "F 75%, Cu 25%", "motion": "stretches Cu–F antisymmetrically"}, {"frequency_cm-1": 492, "symmetry": "B2u (∥ b)", "relative_intensity": 20, "raman_active": false, "kinetic_energy": "F 71%, Cu 29%", "motion": "stretches Cu–F antisymmetrically"}, {"frequency_cm-1": 493, "symmetry": "B1u (∥ c)", "relative_intensity": 20, "raman_active": false, "kinetic_energy": "F 72%, Cu 28%", "motion": "stretches Cu–F antisymmetrically"}, {"frequency_cm-1": 501, "symmetry": "B3g", "relative_intensity": null, "raman_active": true, "kinetic_energy": "F 100%", "motion": "stretches Cu–F symmetrically"}, {"frequency_cm-1": 507, "symmetry": "Ag", "relative_intensity": null, "raman_active": true, "kinetic_energy": "F 92%", "motion": "stretches Cu–F symmetrically"}, {"frequency_cm-1": 523, "symmetry": "B3u (∥ a)", "relative_intensity": 19, "raman_active": false, "kinetic_energy": "F 69%, Cu 29%", "motion": "stretches Cu–F antisymmetrically"}]}, "structure": {"cell": {"a": 15.794, "b": 5.411, "c": 5.405}, "sites": [["Ca", "8d", 0.3357, 0, 0], ["Cu", "4a", 0, 0, 0], ["F", "8e", 0.25, 0.2384, 0.25], ["F", "16g", 0.0837, 0.1766, 0.8224]], "relaxed_in": "r²SCAN", "starting_structure": "a guess, made by putting other elements into another crystal's structure, and relaxing or resizing it with learned potentials"}, "ground_state": {"method": "r²SCAN", "program": "dft", "energy_above_hull_meV_per_atom": 4, "magnetic_order": "ferromagnetic", "kind_of_order_is_decided_in_this_method": false}, "notes_on_the_results": {"notes": ["The Born charges, as means over directions and each element's atoms, are 2.42 for Ca, 1.91 for Cu and −1.13 for F. A line's dipole needn't follow from the mean Born charges, since their principal values run from 1.45 to 2.19 for Cu and from −1.46 to −0.78 for F.", "The remaining notes are on the crystal's structure and ground state.", "The magnetic order is undecided, since the lowest states are too close to rank with confidence.", "The gap depends on the order: in r²SCAN and on the same k-points, another state, with opposed spins and no net moment, has a gap that is 0.05 eV wider.", "Without a U, the gap in r²SCAN of a compound with moments on an open d shell can be several times too narrow."]}, "run_times": {"this_property": ["r²SCAN finite-difference Γ-point phonons with their ground state (18 atoms, 75 k-points, spin-polarised): 2.0 min on 16 vCPUs (AMD EPYC).", "r²SCAN single point with Berry-phase polarisation, 15 runs (18 atoms, 6×6×6 k-mesh, spin-polarised): 16 to 50 s each on 16 vCPUs (AMD EPYC), summing to 9.7 min.", "HSE06 single point (18 atoms, 24 k-points, spin-polarised): 26 s on 16 vCPUs (AMD EPYC).", "HSE06 DFPT permittivity and Born charges with their ground state (18 atoms, 24 k-points, further k-points of its own for the field's response, spin-polarised): 2.9 min on 32 vCPUs (AMD EPYC).", "Together these used 4.8 vCPU-hours."]}}